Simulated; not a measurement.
{"formula": "Cs2ScTe3O12", "space_group": "R-3m", "property": "magnetocrystalline anisotropy and orbital moments", "method": {"name": "r²SCAN with spin–orbit coupling, by second variation with a local stand-in for r²SCAN's exchange–correlation kernel in the spins' response", "program": "dft", "known_error": "On 20 ferromagnetic metals in our tests, given their measured structures and orders, it had the measured easy direction for 15 and the anisotropy constant within a factor of two for 10, but another order can reverse its sign."}, "notes": ["These values belong to the calculated collinear order, which may well not be the real one, and another order would have others.", "The finest k-mesh has 1,000 points, with 155 empty bands and a smearing of 0.1 eV.", "An element's sites are numbered as they come in the structure.", "The remaining notes are on the crystal's structure and ground state.", "Without a U, r²SCAN can turn an insulating oxide or halide with moments into a metal.", "r²SCAN can give a metal moments that are too large, or that the real one lacks, and can choose the wrong order."], "caution": "The crystal's structure or ground state is in some doubt; see the notes after the results.", "values": {"anisotropy_constant_MJ_per_m3": null}, "structure": {"cell": {"a": 7.289, "c": 18.091}, "sites": [["Cs", "6c", 0, 0, 0.3738], ["Sc", "3a", 0, 0, 0], ["Te", "9d", 0.5, 0, 0.5], ["O", "18h", 0.1306, 0.8694, 0.1871], ["O", "18h", 0.1352, 0.8648, 0.9338]], "relaxed_in": "r²SCAN", "starting_structure": "a calculated one from the Alexandria database"}, "ground_state": {"method": "r²SCAN", "program": "dft", "energy_above_hull_meV_per_atom": 0, "magnetic_order": "ferromagnetic", "kind_of_order_is_decided_in_this_method": false}, "notes_on_the_results": {"notes": ["None of the figures below is given as a value, since it is an oxide or a halide that comes out as a metal, which is often false and then spoils the anisotropy.", "Spin–orbit coupling is added to the collinear state by second variation. In r²SCAN the spin moments within atomic spheres are O1 0.06, O2 0.10 μB.", "The easy axis comes out as c. Spins at right angles to it, along a, cost 0.0002 meV per magnetic atom more, so K = 0.0015 MJ/m³, to within about 0.0007 from the k-points and their smearing.", "Orbital moments within atomic spheres are all under 0.002 μB.", "The remaining notes are on the crystal's structure and ground state.", "The magnetic order is undecided, since the lowest states are too close to rank with confidence.", "The ground state's Fermi level lies about 0.2 eV below a gap of about 2.3 eV, with 1 hole between them for every 18 atoms."]}, "run_times": {"this_property": ["r²SCAN single point with force-theorem magnetic anisotropy, 2 runs (18 atoms, 5×5×5 k-mesh, spin-polarised): 2.1 min (10×10×10 k-mesh for the non-self-consistent bands) and 2.5 min on 16 vCPUs (Intel Xeon).", "pymatgen, Ewald sums of magnetic dipoles: 1 s on 4 vCPUs (Intel Xeon).", "Together these used 72 vCPU-minutes."]}}